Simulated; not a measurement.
{"formula": "BaPdTeO6", "space_group": "P312", "property": "elastic stiffness", "method": {"name": "r²SCAN, from the stresses under strains of about 1% with the atoms relaxed, at 0 K", "program": "dft", "known_error": "In our tests of r²SCAN on semiconductors and insulators without moments, the bulk modulus was typically 6% from the measured one (167 crystals), and the shear modulus 4%, mostly too high (57)."}, "notes": ["The constants are the independent ones, in Voigt's notation, with x along a and y in the plane of a and b.", "The first three moduli are a polycrystal's, as Hill's means of Reuss's and Voigt's bounds, and they give the sound speeds and the Debye temperature. The hydrostatic bulk modulus is a single crystal's, in the limit of zero pressure. The minimum conductivity is Cahill's estimate of what vibrations alone would carry in the same solid fully disordered, at high temperature, and isn't the crystal's.", "An elastically stable crystal can still have unstable vibrations.", "The values leave out spin–orbit coupling.", "The remaining notes are on the crystal's structure and ground state.", "In our tests on compounds of Rh, Ir, Pd, Pt or Au with oxygen or a halogen, the gap in r²SCAN was typically 30 to 50% narrower than HSE06's, which may itself be too wide."], "values": {"bulk_modulus_GPa": 100, "shear_modulus_GPa": 41.2, "young_modulus_GPa": 109, "poisson_ratio": 0.32, "elastically_stable": true, "elastic_constants_GPa": {"C11": 194, "C12": 97.2, "C13": 58.8, "C33": 123, "C44": 36.6, "C15": -14.3}, "density_g_per_cm3": 5.63, "hydrostatic_bulk_modulus_GPa": 95.6, "bulk_modulus_bounds_GPa": [95.6, 104], "shear_modulus_bounds_GPa": [38.4, 44.0], "universal_anisotropy_index": 0.82, "bulk_over_shear_modulus": 2.43, "young_moduli_along_x_y_z_GPa": [125, 125, 98.9], "linear_compressibilities_along_x_y_z_per_TPa": [2.22, 2.22, 6.02], "longitudinal_sound_speed_km_per_s": 5.25, "transverse_sound_speed_km_per_s": 2.71, "mean_sound_speed_km_per_s": 3.03, "debye_temperature_K": 363, "minimum_lattice_thermal_conductivity_W_per_m_K": 0.96}, "structure": {"cell": {"a": 5.22, "c": 5.841}, "sites": [["Ba", "1a", 0, 0, 0], ["Pd", "1d", "1/3", "2/3", 0.5], ["Te", "1f", "2/3", "1/3", 0.5], ["O", "6l", 0.3798, 0.0095, 0.6873]], "relaxed_in": "r²SCAN", "starting_structure": "a calculated one from the Alexandria database"}, "ground_state": {"method": "r²SCAN", "program": "dft", "energy_above_hull_meV_per_atom": 0, "magnetic_order": "none"}, "run_times": {"this_property": ["r²SCAN relaxation in a fixed cell for the elastic constants (9 atoms, 150 k-points, 5 steps): 14 s on 16 vCPUs (Intel Xeon).", "r²SCAN relaxation in a fixed cell for the elastic constants, 4 runs (9 atoms, 150 k-points): from 6 s (1 step) to 39 s (5 steps) on 4 vCPUs, summing to 94 s.", "Together these used 10 vCPU-minutes."]}}